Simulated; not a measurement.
{"formula": "Sc5CoPd2", "space_group": "Pbam", "property": "orbital make-up of the electronic states", "method": {"name": "r²SCAN, with Löwdin's projections of the states", "program": "our DFT code", "known_error": "In our tests on 61 crystals, our DFT code and VASP agreed within 0.05 eV on a centre and 1 point on a share nine times in ten, but another choice of orbitals often changes a share by 10 to 60% of itself, and typically moves a centre by 0.1 eV, or by 0.3 for an early metal's d and 0.7 for a metal's p."}, "notes": ["Our DFT code projects the states on free atoms' orbitals, made orthogonal by Löwdin's method, and our own script averages over energy, so counts and shares are approximate.", "A shell's centre is the mean energy of the middle 80% of its filled states, over all its element's atoms, and its marks are the means around their 10% and 90% points. Its count includes its share of the bonds, so a formally empty shell has one too.", "Energies are from the Fermi level, and states are counted down to −12 eV, or −17 for Sc 3d. A shell may have gaps between its marks, so its centre is a mean and needn't be a level. Weight in a distant band can pull a mark far out, and the centre too.", "Densities of states are of both spins, and are converged to about 5%, except beside narrow peaks and in dips. Those at the Fermi level are averaged over about 0.1 eV, so beside a steep edge they take in its tail.", "The rest of the states lies in shells that aren't named, such as most elements' outer s, or in no orbital, as between the atoms. Most metals' empty p shells aren't projected on, so their neighbours' counts and shares take in part of that weight.", "The d shell of Sc is wide enough to take in part of the neighbours' states, so its weight in the filled states and at the Fermi level can be too high.", "The remaining notes are on the crystal's structure and ground state.", "r²SCAN puts the magnetic metals Cr, Fe and Co too low in energy beside many of their compounds, so one that has been made can seem unstable, most of all where that element is among its competing phases.", "r²SCAN can give a metal moments that are too large, or that the real one lacks, and can choose the wrong order."], "caution": "The crystal's structure or ground state is in some doubt; see the notes after the results.", "values": {"filled_shells": {"Sc 3d": {"electrons_per_atom": 1.9, "centre_eV": -1.74, "lower_mark_eV": -4.0, "upper_mark_eV": -0.3}, "Co 3d": {"electrons_per_atom": 7.9, "centre_eV": -2.04, "lower_mark_eV": -3.0, "upper_mark_eV": -1.1}, "Pd 4d": {"electrons_per_atom": 9.3, "centre_eV": -3.71, "lower_mark_eV": -4.3, "upper_mark_eV": -2.8}}, "states_at_the_fermi_level_per_eV_per_atom": 0.58, "mean_states_per_eV_per_atom_in_ranges_from_the_fermi_level": {"−1.5 to 0 eV": 0.75, "−0.3 to 0 eV": 0.68, "0 to 0.3 eV": 0.58, "0 to 1.5 eV": 1.2}, "shares_at_the_fermi_level_percent": {"Sc 3d": 63, "Co 3d": 6, "Pd 4d": 5, "the rest": 26}, "states_at_the_fermi_level_per_eV_per_atom_of_its_element": {"Sc 3d": 0.59, "Co 3d": 0.28, "Pd 4d": 0.12}}, "structure": {"cell": {"a": 5.897, "b": 11.158, "c": 4.575}, "sites": [["Sc", "2a", 0, 0, 0], ["Sc", "4g", 0.1497, 0.283, 0], ["Sc", "4h", 0.1661, 0.6068, 0.5], ["Co", "2c", 0, 0.5, 0], ["Pd", "4h", 0.1398, 0.8722, 0.5]], "relaxed_in": "r²SCAN", "starting_structure": "a calculated one from the Alexandria database"}, "ground_state": {"method": "r²SCAN", "program": "our DFT code", "energy_above_hull_meV_per_atom": 51, "magnetic_order": "antiferromagnetic", "kind_of_order_is_decided_in_this_method": false}, "notes_on_the_results": {"notes": ["Within 1.5 eV of the Fermi level the density of states, per eV and atom and averaged over about 0.1 eV, is highest (1.81) at +1.00 eV. Within 1.5 eV of the Fermi level it is lowest (0.51) at +0.10 eV.", "The remaining notes are on the crystal's structure and ground state.", "The magnetic order is undecided, since the lowest states are too close to rank with confidence."]}, "run_times": {"this_property": ["Our DFT code, r²SCAN single point with density of states (16 atoms, 192 k-points, 924-point k-mesh for the density of states, spin-polarised): 2.5 min on 16 vCPUs (AMD EPYC)."]}}